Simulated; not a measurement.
{"formula": "Ca2ZnSbP", "space_group": "P2_1/m", "property": "band gap", "method": {"name": "HSE06, without phonons or spin–orbit coupling, but for the values that name the coupling", "program": "dft"}, "notes": ["HSE06's band edges were sought on its k-mesh, at points where the ground state's bands lie at or near their edges, and where its own levels pointed to a narrower gap. So a place that symmetry doesn't fix is usually taken from those bands, and is only rough.", "The change that spin–orbit coupling makes to the gap is from HSE06 made self-consistent with it.", "Coordinates of k are in the reciprocal axes of the conventional cell."], "structure": {"cell": {"a": 7.346, "b": 4.26, "c": 8.745, "beta": 106.33}, "sites": [["Ca", "2e", 0.1788, 0.25, 0.3925], ["Ca", "2e", 0.2184, 0.25, 0.9718], ["Zn", "2e", 0.5114, 0.25, 0.734], ["Sb", "2e", 0.7028, 0.25, 0.3032], ["P", "2e", 0.8297, 0.25, 0.8224]], "relaxed_in": "r²SCAN+rVV10", "starting_structure": "a calculated one from the Alexandria database"}, "values": {"band_gap_eV": 0.94, "gap_type": "indirect", "valence_top_at": "Γ", "conduction_bottom_at": "near k = (0.29, 0.5, −0.13)", "least_direct_gap_eV": 1.35, "least_direct_gap_at": "Γ", "band_gap_with_spin_orbit_eV": 0.9, "least_direct_gap_with_spin_orbit_eV": 1.32}, "ground_state": {"method": "r²SCAN+rVV10", "program": "dft", "energy_above_hull_meV_per_atom": 44, "band_gap_eV": 0.6, "band_gap_with_spin_orbit_eV": 0.58, "magnetic_order": "none"}, "notes_on_the_results": {"on_the_method": {"known_error": "In our tests on 27 semiconductors to which it gave under 1 eV, HSE06 missed the measured gap by 0.2 eV on average."}}, "run_times": {"this_property": ["HSE06 single point with band energies, 2 runs (10 atoms): 13 s (18 k-points, bands at 1 k-point) and 28 s (72 k-points, bands at 5 k-points) on 16 vCPUs (AMD EPYC).", "HSE06+SOC single point with band energies (10 atoms, 18 k-points, bands at 1 k-point): 71 s on 16 vCPUs (AMD EPYC).", "Together these used 30 vCPU-minutes."]}}